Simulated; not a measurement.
{"title": "Diffusion of Y through Ru₂Al₃, by Ru vacancies", "series": ["Guests in Ru₂Al₃, on the Ru site", "Y in intermetallic compounds, on a host atom's site"], "method": "Plane-wave PAW DFT in our DFT code, in a neutral periodic cell of the ideal crystal, of fixed size, at 0 K, with no zero-point energy or spin–orbit coupling. The learned potential PET-MAD-S 1.6 proposed starting structures, and gives none of the values. r²SCAN relaxed them with quicker settings: a 2×2×2 k-mesh, a smearing of 0.2 eV, coarser grids, larger cores for a host's late metals, and plane waves that fade out around 390 eV. r²SCAN's energies are single points at those structures, on a 5×5×5 mesh (interpolated from a coarser one) with that cutoff at 450 eV and a search for lower electronic and magnetic states, and are extrapolated from a smearing of 0.1 eV to none. PBEsol, RPBE and optB86b-vdW gave single points on the coarse mesh, with spin only where r²SCAN has moments and with those structures stretched to each one's own lattice, and take r²SCAN's correction for the mesh.", "search": "The potential found 23 forms and tried 68 paths between them. r²SCAN then made 15 relaxations, screened the saddles that could matter by single points, and made 5 climbing-image elastic bands, from bent starts. No saddle's vibrations were calculated. The search allows one vacancy, within 5.5 Å of the guest, and at most one host atom on a wrong site, so it leaves out clusters of vacancies. This is diffusion through the perfect lattice, while in a real film grain boundaries are often much faster.", "definitions": "The migration barrier is the highest saddle of the lowest path found on which the guest can travel without end, over the defect's lowest form. The pair has to travel as a whole, so the vacancy must also get round the guest, or leave it and come back. A binding energy is positive where the two attract. The activation energies are the highest saddle over the lone guest on its site, with and without the cost of making the vacancy, and hold at low temperature while few guests are paired. But where a vacancy costs less than the binding energy, most guests on these sites are paired in equilibrium, so the one with equilibrium vacancies counts from the pair, and equals the migration barrier. Clusters aren't allowed for. A guest that prefers another sort of site has to pay that difference too. A removed host atom goes to a reservoir at either of two limits. Each is where the host meets that pure element (hexagonal close-packed Ru; face-centred cubic Al) or, if that comes first, where the other element's vacancies cost nothing. Each method has its own limits, which are named as in r²SCAN. These are outer bounds, which ignore antisites, the host's other compounds and any that the guest would form. A relaxation volume is by how much the defect would swell the crystal at a fixed shape (which the bulk modulus also assumes), and directions are on the conventional cell's three axes.", "known_errors": "Against measurements, the main method's activation energies with equilibrium vacancies, taken at a pure element's chemical potential or midway between the two and not at these records' narrower limits, were 51% off on average (2.25 eV, and at worst 101% too high, for Mo in MoSi₂) for 10 cases in TiC, ZrC, NbC, NiAl, MoSi₂, TiSi₂, CoSi₂ and TiN, and 9 were too high. That misses our mark for the values. The other functionals erred alike. The cell's size and the search's limits explain a part. The rest, which wasn't tested, is probably that real samples are off stoichiometry, and diffuse by clusters of defects or along boundaries. So diffusion in a real film may be many decades faster. The barrier wasn't checked apart from the other terms. In tests, a final mesh 1.6 times as dense moved 9 barriers by 0.01 eV on average (0.4% of their size, and 0.03 eV at most), and 21 vacancies' formation energies by 0.03 eV on average (1.4% of their size, and 0.13 eV at most). Cells of twice the size moved 14 barriers by 0.09 eV on average (3.0% of their size, and 0.39 eV at most), and 12 vacancies' formation energies by 0.07 eV on average (2.3% of their size, and 0.29 eV at most). VASP in our DFT code's place moved 7 barriers by 0.01 eV on average (0.3% of their size, and 0.02 eV at most), and 4 vacancies' formation energies by 0.01 eV on average (0.3% of their size, and 0.02 eV at most). The search can miss a lower path or form. Of 53 routes that a test searched again, twice as hard and with other potentials, 4 ended with a saddle or a resting form over 0.1 eV lower, and 2 with one that much higher, by up to 23% of the barrier. Binding energies are less sure in proportion. The denser mesh moved 7 of them by 0.03 eV on average (9% of their size, and 0.06 eV at most), and the larger cells moved 10 by 0.04 eV (10%, and 0.14 eV at most).", "doubts": ["Some of these results are doubtful; see the notes after them."], "host": {"name": "Ru₂Al₃", "structure": "Os₂Al₃ type", "space_group": "I4/mmm (139)", "r²SCAN lattice constants, Å": [3.077, 3.077, 14.287], "r²SCAN bulk modulus, GPa": 194, "supercell": "125 sites, at least 13.01 Å from their images", "formation energy, eV per atom": {"r²SCAN": -0.77, "PBEsol": -0.67, "RPBE": -0.67, "optB86b-vdW": -0.67}, "r²SCAN mean Bader charges, e": {"Ru": -2.96, "Al": 1.98}, "r²SCAN chemical potentials, in eV from the pure elements'": {"Ru-rich": {"Ru": 0.0, "Al": -1.28}, "Al-rich": {"Ru": -1.91, "Al": 0.0}}}, "values": {"migration barrier, eV": {"r²SCAN": 3.6, "PBEsol": 3.46, "RPBE": 3.23, "optB86b-vdW": 3.32}, "vacancy's formation energy, eV": {"against pure Ru": {"r²SCAN": 2.63, "PBEsol": 2.42, "RPBE": 2.33, "optB86b-vdW": 2.38}, "Ru-rich": {"r²SCAN": 2.63, "PBEsol": 2.42, "RPBE": 2.33, "optB86b-vdW": 2.38}, "Al-rich": {"r²SCAN": 0.71, "PBEsol": 0.74, "RPBE": 0.64, "optB86b-vdW": 0.71}}, "activation energy with equilibrium vacancies, eV": {"Ru-rich": {"r²SCAN": 5.09, "PBEsol": 4.88, "RPBE": 4.57, "optB86b-vdW": 4.71}, "Al-rich": {"r²SCAN": 3.6, "PBEsol": 3.46, "RPBE": 3.23, "optB86b-vdW": 3.32}}, "binding energy of the lowest pair, eV": {"r²SCAN": 1.14, "PBEsol": 0.99, "RPBE": 0.98, "optB86b-vdW": 0.99}, "activation energy at a fixed concentration of vacancies, eV": {"r²SCAN": 2.46, "PBEsol": 2.46, "RPBE": 2.24, "optB86b-vdW": 2.33}, "r²SCAN binding energy of a pair 5.3 Å apart, partly with the quicker settings, eV": 0.02, "the path's highest hop that moves the guest": {"in which": "an atom of Ru moves 3.09 Å and the guest moves 1.23 Å", "its top over the lowest pair, eV": {"r²SCAN": 3.57, "PBEsol": 3.46, "RPBE": 3.2, "optB86b-vdW": 3.32}}, "directions": "That barrier is for travel within the (0 0 1) plane or any equivalent. A vacancy that goes further than 5.5 Å from the guest wasn't tried, and might open more directions at that barrier.", "migration barrier in all three dimensions (an upper bound), eV": {"r²SCAN": 7.23, "PBEsol": 7.09, "RPBE": 6.55, "optB86b-vdW": 6.79}, "agreement": "r²SCAN, PBEsol, RPBE and optB86b-vdW put the migration barrier from 3.23 to 3.60 eV, a spread of 10% of r²SCAN's value."}, "rates": {"about": "Each is log₁₀ of a rate in s⁻¹, as ν exp(−E/kT) with that functional's energy. ν is 3.6 THz, the frequency in a sine-shaped well of the limiting hop's r²SCAN height, length and mass. That leaves out the entropy and the number of equivalent hops, which can add two or more decades, and an error of 0.1 eV is 0.75 decades at 400 °C.", "one pair's passages over the highest saddle": {"100 °C": {"r²SCAN": -36.1, "PBEsol": -34.2, "RPBE": -31.0, "optB86b-vdW": -32.3}, "400 °C": {"r²SCAN": -14.4, "PBEsol": -13.3, "RPBE": -11.6, "optB86b-vdW": -12.3}, "800 °C": {"r²SCAN": -4.4, "PBEsol": -3.7, "RPBE": -2.6, "optB86b-vdW": -3.0}}}, "the lowest form, in r²SCAN": {"form": "The guest lies off the sites, 1.51 Å from the nearest. Empty sites: Ru (1.5 Å from the guest), Ru (1.5 Å from the guest).", "guest's nearest atoms' distances, Å": {"Al": [2.68, 2.68, 2.68, 2.68, 3.37, 3.37, 3.37, 3.37, 3.37, 3.38, 3.38, 3.38], "Ru": [3.39, 3.39, 3.39, 3.39, 3.39, 3.39, 3.39, 3.4]}, "guest's moment, μB": 0.0, "relaxation volume, Å³": 13.3, "atoms around the guest (x y z from it, Å)": "Al 1.90 1.90 0.00; Al 1.90 -1.90 0.00; Al -1.90 1.90 0.00; Al -1.90 -1.90 0.00; Al 1.47 -1.47 2.65; Al 1.47 1.47 2.65; Al -1.47 -1.47 2.65; Al -1.47 1.47 2.65; Al 1.47 1.47 -2.66; Al -1.47 1.47 -2.66; Al 1.47 -1.47 -2.66; Al -1.47 -1.47 -2.66; Ru 0.00 -3.07 1.45; Ru 3.07 0.00 1.45; Ru 0.00 3.07 1.45; Ru -3.07 0.00 1.45; Ru 3.07 0.00 -1.45; Ru 0.00 3.07 -1.45; Ru 0.00 -3.07 -1.45; Ru -3.07 0.00 -1.45"}, "the highest saddle, in r²SCAN": {"on a hop in which": "an atom of Ru moves 3.0 Å", "that atom's nearest atoms' distances, Å": {"Al": [2.48, 2.48, 2.48, 2.48]}, "guest's nearest atoms' distances, Å": {"Ru": [2.68, 3.01, 3.06, 3.06, 3.28], "Al": [2.76, 2.76, 2.79, 2.79, 2.81, 2.81, 2.84, 2.84, 3.2]}, "guest's moment, μB": 0.0, "relaxation volume, Å³": 18.6, "atoms around the guest (x y z from it, Å)": "Ru 0.03 0.00 -2.68; Al 1.51 -1.92 -1.29; Al 1.51 1.92 -1.29; Al -1.72 1.76 -1.30; Al -1.72 -1.77 -1.30; Al 1.66 1.59 1.62; Al 1.66 -1.59 1.62; Al -1.63 -1.63 1.66; Al -1.63 1.63 1.66; Ru -3.00 0.00 0.30; Ru 0.00 3.04 0.35; Ru 0.00 -3.04 0.35; Al 0.07 0.00 3.20; Ru 3.07 0.00 -1.15"}, "path": {"about": "Energies here are r²SCAN's with the quicker settings, over form A, which is the lowest with the final ones. These hops can be repeated without end, and each round advances the guest by 3.08 Å along [0 1 0] on average.", "forms": {"A": {"energy, eV": 0.0, "form": "The guest lies off the sites, 1.51 Å from the nearest. Empty sites: Ru (1.5 Å from the guest), Ru (1.5 Å from the guest)."}, "B": {"energy, eV": 1.27, "form": "The guest is on a site of Ru, 0.27 Å from its centre. Empty site: Ru (4.1 Å from the guest)."}, "C": {"energy, eV": 1.13, "form": "The guest is on a site of Ru, 0.29 Å from its centre. Empty site: Ru (3.1 Å from the guest)."}}, "hops": [{"from": "A", "to": "B", "in which": "an atom of Ru moves 3.09 Å and the guest moves 1.23 Å", "top, eV": 3.54}, {"from": "B", "to": "C", "in which": "an atom of Ru moves 3.0 Å", "top, eV": 3.51}, {"from": "C", "to": "C", "in which": "the guest moves 3.01 Å", "top, eV": 2.46}, {"from": "C", "to": "B", "in which": "an atom of Ru moves 3.0 Å", "top, eV": 3.51}, {"from": "B", "to": "A", "in which": "an atom of Ru moves 3.09 Å and the guest moves 1.23 Å", "top, eV": 3.54}]}, "notes_on_the_results": {"doubts": ["A host atom's hop limits the path, and atoms can take wrong sites well under its top. Cycles with two host atoms on wrong sites weren't tried, so the barrier is an upper bound."]}, "run_times": ["r²SCAN relaxation of the perfect supercell, in our DFT code (125 atoms): 48 s on 16 vCPUs (AMD EPYC).", "r²SCAN single points at the full cutoff, on the fine mesh with a search for lower electronic states, and on the coarse mesh, in our DFT code, 7 runs (124 to 125 atoms): 29 to 42 s each on one H100.", "single points in PBEsol, RPBE, optB86b-vdW, in our DFT code, 4 runs (124 to 125 atoms): 10 to 29 s each on one H100.", "relaxations of a reference crystal or molecule in each functional, in our DFT code, 8 runs (1 to 5 atoms): 5 to 53 s each on 8 vCPUs (AMD EPYC).", "a search for forms and paths with the learned potential PET-MAD-S 1.6, which only proposes structures (124 atoms): 1,418 s on 8 vCPUs (Intel Xeon).", "a stretch of the search for the lowest path, which is many r²SCAN relaxations and elastic bands, in our DFT code (124 atoms): 97 s on one H100.", "a search for single sites' forms with the learned potential PET-MAD-S 1.6, which only proposes structures, 2 runs (124 to 125 atoms): 69 to 248 s each on 4 vCPUs (Intel Xeon).", "r²SCAN relaxations of one site, in our DFT code, 2 runs (124 to 125 atoms): 56 to 99 s each on 8 vCPUs (AMD EPYC, AMD EPYC 9755)."]}